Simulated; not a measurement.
{"formula": "ZnSe", "space_group": "R3m", "property": "Seebeck coefficient against doping and temperature", "of": {"carriers": "holes"}, "method": {"name": "Boltzmann equation at a constant relaxation time, on r²SCAN's bands with spin–orbit coupling", "program": "The DFT code and BoltzTraP2 26.3.1", "known_error": "In our only tests with gaps over 1 eV in r²SCAN, on three oxides and TiCoSb, whose gaps reach 2.2 eV, it fell short of all 14 measured coefficients, typically by a third. Our checks add no k-points between the lines that a note describes, so a value can occasionally be off by several times what they show, above all where many bands cross near an edge, as in a supercell."}, "notes": ["Each mass is that of one parabolic band with as many holes and the same conductivity or Seebeck coefficient.", "The values without an axis are for grains of all orientations side by side.", "While one sign of carrier conducts, the coefficient depends on how the relaxation time changes with energy, and not on its length. The second set of values has scattering in proportion to the density of states, which in doped crystals missed measurements by more, nearly always falling short, and sometimes had the wrong sign.", "Doping only moves the Fermi level in the static crystal's bands, which is crude at 10²¹ per cm³. Phonon drag and polarons are left out, and whether the crystal can be so doped or so heated isn't calculated.", "The remaining notes are on the crystal's structure and ground state.", "The gap in r²SCAN is typically 20 to 30% too narrow, by our tests."], "caution": "Some of these results are doubtful; see the notes after them.", "structure": {"cell": {"a": 4.002, "c": 29.531}, "sites": [["Zn", "3a", 0, 0, 0], ["Zn", "3a", 0, 0, 0.2224], ["Zn", "3a", 0, 0, 0.4446], ["Se", "3a", 0, 0, 0.0833], ["Se", "3a", 0, 0, 0.3054], ["Se", "3a", 0, 0, 0.5279]], "relaxed_in": "r²SCAN", "starting_structure": "a calculated one from the Alexandria database"}, "values": {"net_doping_per_cm3": [1e+18, 1e+19, 1e+20, 1e+21], "seebeck_coefficient_microvolt_per_K": {"300 K": [489, 298, 135, 39], "600 K": [598, 401, 213, 80], "900 K": [660, 462, 270, 117]}, "seebeck_coefficient_with_scattering_by_density_of_states_microvolt_per_K": {"300 K": [392, 209, 87, 12], "600 K": [520, 325, 151, 31], "900 K": [584, 387, 199, 56]}, "seebeck_coefficient_by_axis_microvolt_per_K": {"a": {"300 K": [478, 288, 132, 40], "600 K": [594, 397, 212, 81], "900 K": [659, 462, 270, 120]}, "c": {"300 K": [521, 325, 142, 38], "600 K": [607, 409, 217, 76], "900 K": [662, 464, 270, 112]}}, "conductivity_over_relaxation_time_1e18_per_ohm_m_s": {"300 K": [0.035, 0.34, 3.2, 26], "600 K": [0.031, 0.31, 3.1, 26], "900 K": [0.029, 0.29, 2.9, 25]}, "conductivity_over_relaxation_time_by_axis_1e18_per_ohm_m_s": {"a": {"300 K": [0.039, 0.38, 3.4, 27], "600 K": [0.033, 0.33, 3.2, 27], "900 K": [0.031, 0.31, 3.0, 26]}, "c": {"300 K": [0.026, 0.27, 2.9, 24], "600 K": [0.028, 0.28, 2.8, 23], "900 K": [0.026, 0.26, 2.6, 23]}}, "undoped_seebeck_coefficient_microvolt_per_K": {"900 K": -734}, "undoped_seebeck_coefficient_with_scattering_by_density_of_states_microvolt_per_K": {"900 K": -995}, "undoped_seebeck_coefficient_by_axis_microvolt_per_K": {"a": {"900 K": -710}, "c": {"900 K": -778}}, "undoped_conductivity_over_relaxation_time_1e18_per_ohm_m_s": {"900 K": 6.9e-05}, "undoped_conductivity_over_relaxation_time_by_axis_1e18_per_ohm_m_s": {"a": {"900 K": 6.8e-05}, "c": {"900 K": 7.2e-05}}, "undoped_carriers_of_each_sign_per_cm3": {"900 K": 330000000000000.0}, "fermi_level_below_the_valence_band_top_eV": {"300 K": [-0.07, -0.01, 0.08, 0.3], "600 K": [-0.22, -0.1, 0.04, 0.28], "900 K": [-0.38, -0.2, -0.01, 0.26]}, "conductivity_mass_in_electron_masses": {"300 K": [0.81, 0.83, 0.88, 1.1], "600 K": [0.9, 0.9, 0.92, 1.1], "900 K": [0.96, 0.97, 0.98, 1.1]}, "seebeck_mass_in_electron_masses": {"300 K": [0.96, 1.0, 1.1, 1.3], "600 K": [1.1, 1.1, 1.2, 1.4], "900 K": [1.2, 1.2, 1.2, 1.5]}, "highest_power_factor_over_relaxation_time_1e10_W_per_m_K2_s": {"300 K": 5.9, "600 K": 16, "900 K": 34}, "doping_at_that_power_factor_per_cm3": {"300 K": 1e+20, "600 K": 3e+20, "900 K": 1e+21}, "seebeck_coefficient_at_that_power_factor_microvolt_per_K": {"300 K": 125, "600 K": 129, "900 K": 117}, "gap_of_these_bands_eV": 1.78}, "ground_state": {"method": "r²SCAN", "program": "dft", "energy_above_hull_meV_per_atom": 0, "magnetic_order": "none"}, "notes_on_the_results": {"notes": ["The bands have a gap of 1.78 eV, against a gap of 1.90 eV without spin–orbit coupling.", "Within 0.3 eV of their top, the valence bands have maxima at Γ (one valley), at Γ (one valley, 0.04 eV lower) and at the zone-boundary point k = (0, 0, 1.5) (one valley, 0.26 eV lower). Here k is in the reciprocal axes of the conventional cell. Valleys with a barrier of under 15 meV between them count as one. Where two bands cross, the interpolation can make the crossing look like a valley.", "The sums count the calculated bands' states within 1.2 eV of the band edges, with BoltzTraP2's limit on the Fermi function's argument (fd._FD_XMAX) set to 60. For the second set, our script finds the mean squared velocity at each energy in bins of 0.005 meV, on up to eight randomly shifted k-meshes.", "BoltzTraP2 interpolated the bands from 365 k-points that symmetry leaves distinct, and misses further points near the edges by about 1 meV. The crystal's lattice planes lie up to 9.8 Å apart, so each k-point near a band edge was put on a line of 16 across the zone, at right angles to those planes. As a check, the sums were repeated with lines of half as many, and with a Fourier series that is smoother from one line to the next, each time with other random shifts. That changes the given tables of Seebeck coefficients and conductivities by 2% or less, with a coefficient's size taken as at least 86 μV/K and at most 500.", "The undoped values hang on the gap, and the coefficient above all on the assumption that electrons and holes have the same relaxation time. At 900 K they hold only for a perfect crystal, since a real one's defects can outnumber so few carriers. At 300 and 600 K so few carriers cross the gap that they aren't given.", "The highest power factor is sought among the dopings of 10¹⁷ to 10²¹ per cm³ that give the coefficient the carriers' own sign, and leave the Fermi level within 0.5 eV of the gap. At 900 K it is still rising at one of those limits."]}, "run_times": {"this_property": ["r²SCAN+SOC single point with band energies, 2 runs (6 atoms, 100 k-points): 10 s (bands at 41 k-points) and 14 s (bands at 48 k-points) on 16 vCPUs (Intel Xeon).", "r²SCAN+SOC single point with band energies, 2 runs (6 atoms, 100 k-points): 25 s (bands at 3 k-points) and 27 s (bands at 12 k-points) on 4 vCPUs (Intel Xeon).", "r²SCAN+SOC single point with band energies, 2 runs (6 atoms, 100 k-points): 97 s (bands at 144 k-points) and 1.8 min (bands at 143 k-points) on 4 vCPUs (Intel Xeon).", "BoltzTraP2, band interpolation and Boltzmann transport, 3 runs (6 atoms, 18 bands): from 60 s to 70 s (both of those: 365 irreducible k-points) on 4 vCPUs (Intel Xeon), summing to 3.2 min.", "BoltzTraP2, band interpolation and search for valleys (6 atoms, 18 bands, 84 irreducible k-points): 18 s on 4 vCPUs (AMD EPYC).", "Together these used 37 vCPU-minutes."]}}